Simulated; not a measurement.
{"formula": "Li2CoSiO4", "space_group": "Pna2_1", "property": "electric field gradients and quadrupole couplings", "method": {"name": "r²SCAN+U (U = 2.3 eV on Co)", "program": "dft", "known_error": "In our tests on 74 crystals, none a known magnet or with a U, 83 quadrupole couplings lay typically 10% from the measured ones, but small ones can be far off, and in four salts with nearly degenerate d orbitals Fe's Mössbauer splittings were mostly 1.6 to 3 times too large."}, "notes": ["The gradients are for atoms at rest. Vzz is the tensor's principal value of largest size. A coupling is the size of eQVzz/h, for the isotope's tabulated quadrupole moment Q (Stone, IAEA, INDC(NDS)-0833, 2021). A site's number counts its element's sites in the structure's order.", "The gradients are those of the magnetic state, whose order, uneven filling of the orbitals or slight distortion can give a site a gradient or an asymmetry that the structure's symmetry forbids. Where it makes a site's atoms differ, the largest is given. An NQR line leaves out the hyperfine field of that order, which would split it.", "The remaining notes are on the crystal's structure and ground state.", "In our tests on oxides, the gap in r²SCAN with a U missed measured ones by 0.5 eV on average, and was about as often too wide as too narrow.", "r²SCAN+U can choose the wrong magnetic order, or give one to a crystal that really has none."], "caution": "Some of these results are doubtful; see the notes after them.", "values": {"sites": {"Li1": {"Vzz_1e21_V_per_m2": 0.076, "asymmetry": 0.55, "isotope": "7Li", "quadrupole_coupling_size_MHz": 0.073, "highest_NQR_line_MHz": 0.039}, "Li2": {"Vzz_1e21_V_per_m2": -0.046, "asymmetry": 0.48, "isotope": "7Li", "quadrupole_coupling_size_MHz": 0.045, "highest_NQR_line_MHz": 0.023}, "Co": {"Vzz_1e21_V_per_m2": -1.54, "asymmetry": 0.27, "Vzz_axis": "at 44° to its shortest bond (to O)", "isotope": "59Co", "quadrupole_coupling_size_MHz": 15.6, "highest_NQR_line_MHz": 3.32}, "Si": {"Vzz_1e21_V_per_m2": 0.31, "asymmetry": 0.67}, "O1": {"Vzz_1e21_V_per_m2": 5.05, "asymmetry": 0.6, "isotope": "17O", "quadrupole_coupling_size_MHz": 3.13, "highest_NQR_line_MHz": 0.884}, "O2": {"Vzz_1e21_V_per_m2": 4.77, "asymmetry": 0.59, "isotope": "17O", "quadrupole_coupling_size_MHz": 2.95, "highest_NQR_line_MHz": 0.836}, "O3": {"Vzz_1e21_V_per_m2": 4.54, "asymmetry": 0.82, "isotope": "17O", "quadrupole_coupling_size_MHz": 2.81, "highest_NQR_line_MHz": 0.765}, "O4": {"Vzz_1e21_V_per_m2": 4.8, "asymmetry": 0.75, "isotope": "17O", "quadrupole_coupling_size_MHz": 2.97, "highest_NQR_line_MHz": 0.819}}}, "structure": {"cell": {"a": 10.677, "b": 6.233, "c": 4.934}, "sites": [["Li", "4a", 0.0784, 0.243, 0], ["Li", "4a", 0.1621, 1.0006, 0.4997], ["Co", "4a", 0.1648, 0.4937, 0.4971], ["Si", "4a", 0.0861, 0.7502, 0.9927], ["O", "4a", 0.0588, 0.2469, 0.601], ["O", "4a", 0.0889, 0.7503, 0.6612], ["O", "4a", 0.1584, 0.5318, 0.0952], ["O", "4a", 0.1576, 0.9656, 0.1036]], "relaxed_in": "r²SCAN+U (U = 2.3 eV on Co)", "starting_structure": "a calculated one from the Materials Project"}, "ground_state": {"method": "r²SCAN+U", "program": "dft", "energy_above_hull_meV_per_atom": 0, "magnetic_order": "antiferromagnetic"}, "notes_on_the_results": {"notes": ["By Löwdin's projections, Co's d orbitals hold 7.25 electrons, and dxy + dx²−y² − (dxz + dyz)/2 − dz² is −0.04, with z along the axis of Vzz. These counts move charge from anions to cations, so they compare only between sites with like neighbours, and to about 0.03 electron. A positive imbalance makes Vzz more positive, but uneven p orbitals, which aren't counted, often outweigh it.", "Where the asymmetry is near 1, Vzz's sign and axis say little.", "The remaining notes are on the crystal's structure and ground state.", "The electrons with a U may settle in several states, and this is the lowest that a search found in this cell."]}, "run_times": {"this_property": ["r²SCAN+U single point with electric field gradients (64 atoms, 60 k-points, spin-polarised): 2.2 min on 16 vCPUs (AMD EPYC).", "r²SCAN+U single point (64 atoms, 60 k-points, spin-polarised): 2.6 min on 16 vCPUs (AMD EPYC).", "Together these used 76 vCPU-minutes."]}}